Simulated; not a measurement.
{"reaction": "[Mg(C₂O₄)(H₂O)₄] ⇌ [Mg(C₂O₄)(OH)(H₂O)₃]⁻ + H⁺", "what": "Loss of a proton from Mg(II) with 1 × oxalate, at a net charge of 0", "ligand": {"name": "oxalate", "as_a_neutral_molecule": "C₂H₂O₄", "SMILES_without_its_movable_protons,_and_with_its_donors_numbered": "[O-:1]C(=[O:2])C([O-:3])=[O:4]"}, "about": "An equilibrium in water at 25 °C and infinite dilution, of the sort that decides what wet etches, cleans and polishes dissolve and keep in solution. A complex here has one central atom, and is given in its lowest form found, with whatever number of bound waters that has. Ions and ligands are crossed to fill series, so many of these species would really precipitate, polymerise or react further, or form too slowly to be seen, and none of that is considered.", "series": ["Loss of a proton from M(II) with 1 × oxalate, at a net charge of 0", "Loss of a proton from Mg(II) with 1 × L, at a net charge of 0", "Loss of a proton from Mg(II) with n × oxalate, at a net charge of +2 − 2n", "Loss of a proton from Mg(II) with 1 × oxalate, at a net charge of q"], "method": {"solvent": "There are two models of the water, both inside a continuum. The fuller one gives each solute 12 explicit outer waters, beyond any that are bound to its centre. The other has no outer waters. The continuum has no hydrogen bonds, and hydrates small or highly charged ions too weakly, so without outer waters a reaction that neutralises charge is often too favourable by many powers of ten.", "structures": "The learned potential OrbMol-v2, with a cheap continuum and corrections from DFT, searched the number of bound waters, the donors, the protons' places, the shape and the conformation. The lowest forms were then relaxed in B3LYP-D4 by PySCF, in C-PCM water with SMD's radii, with def2-SVP on H to F, def2-TZVP on heavier atoms (less the main groups' f functions), and diffuse functions on N, chalcogens and halogens. They were ranked by their free energy in ωB97M-V, the main method, less 8 kJ/mol for each bound water, which is our estimate of its gain from outer waters. The lowest was given outer waters, as were any close second and any likely form with one or two more bound waters, which may last only among outer ones. The lowest of those was then taken, by that method and the potential's vibrations, or by DFT's own where those were in doubt. It's used in every method. The model with no outer waters uses the form from which that cluster was begun, which needn't be its own lowest. Except under its clusters, a species is described below as it is with no outer waters.", "outer_waters": "The learned potential searched about 250 arrangements of the outer waters on that form, and B3LYP-D4 relaxed the whole of the likeliest cluster in which the solute keeps its protons and ligands. Its vibrations are from one-sided differences of DFT's forces, less the potential's estimate of their anharmonic error. A solute X has the chemical potential of X(H₂O)₁₂, less that of (H₂O)₁₂ at a twelfth of the liquid's concentration. One minimum so stands for the liquid's many arrangements. Bound waters may come off as it relaxes, which leaves more than 12 outer ones, and those further ones are subtracted at water's own chemical potential. The solute's conformation isn't searched again among the waters, so it may keep an inner hydrogen bond that they would really open. A free ligand, or an ion with only water's ligands, usually has the mean of two or three independent searches. Any CCSD(T) value with outer waters is ωB97M-V's, plus what CCSD(T) changes in the reaction without them, in which each proton is for this counted as H₃O⁺ less H₂O. There is none if a species has another form among the waters.", "free_energies": "All methods share the terms for nuclear motion: a rigid rotor with B3LYP-D4's unscaled harmonic vibrations, from differences of its forces, with Grimme's free-rotor entropy for modes under about 100 cm⁻¹. Small imaginary wavenumbers, which waters' nearly free turns often give, count as real. The terms include the spin's multiplicity and the symmetry number, which for a complex and its clusters is that of its donors on the nearest ideal polyhedron, halved if it's chiral and its ligand isn't. A linear complex has the whole molecule's, if that is larger. Other forms, conformers and orbital degeneracy aren't counted. Solutes are at 1 mol/L, and water is the pure liquid.", "energies": "Final energies are single points by PySCF, in the def2-TZVPD basis with density fitting, in SMD's continuum of water at 25 °C, with SMD18's radii for Br and I and at least 2 Å for each metal. Elements past Kr have def2's scalar-relativistic core potentials, and there is no other relativity, no spin–orbit coupling and no counterpoise correction. The second continuum is C-PCM, with 1.2 times the van der Waals radii (1.32 Å for H, and at least 2.4 Å for metals) and no surface tensions. The values in a vacuum are on the same structures. There most ions with two or more negative charges don't bind their last electrons, which only the basis holds in.", "water": "With outer waters, a water molecule's chemical potential is the step from (H₂O)₁₂ to (H₂O)₁₃, by the means of about 16 searches of each. Without them, it's that of one molecule in the continuum, at 55.34 mol/L.", "protons": "With outer waters, the proton's chemical potential is calculated, as the step from (H₂O)₁₂ to H⁺(H₂O)₁₂. Without them it isn't calculated: its hydration free energy is −1112.5 kJ/mol, which Tissandier and colleagues derived from measurements (as given by Kelly, Cramer and Truhlar, J. Phys. Chem. B 111, 408).", "properties": "Charges, spins and Wiberg's bond orders are of ωB97M-V's orbitals in SMD, in intrinsic atomic orbitals that are built on the free atoms' Hartree–Fock orbitals. The frontier levels are that calculation's too, where the lowest empty one is often a diffuse state, and the dipole is about the centre of mass.", "tests": "Of 464 species that were searched again with twice the starts, 13 came out over 14 kJ/mol lower with outer waters, which is 2.5 powers of ten in a constant, and 13 as much higher. The largest fall was 25 kJ/mol. Of 925 searches of outer waters on ions that had several, 1 ended over 25 kJ/mol above their middle one, or the lower of two. Such a stray is left out, but wouldn't be noticed in a complex with a ligand, which nearly always has only one. In 189 reactions with no outer waters, ωB97M-V/def2-QZVPPD was 2.9 kJ/mol from the main method on average (4.2% of their free energies' mean size). In 189 reactions with no outer waters, ωB97M-V by Psi4 was 0.9 kJ/mol from the main method on average (1.3% of their free energies' mean size).", "runs": "The runs below include those on rival forms, whose warnings needn't apply to the forms that are used."}, "results": [{"model": "with 12 outer waters", "equation": "[Mg(C₂O₄)(H₂O)₄] ⇌ [Mg(C₂O₄)(OH)(H₂O)₃]⁻ + H⁺", "known_error": "Against 183 pKa values of complexes and oxoacids that were measured, or follow from measured constants, ωB97M-V's values with 12 outer waters were 1.6 powers of ten off on average (26% of their mean size), with a mean error of −0.3. The other methods' average misses were: PBE0-D3(BJ) 2.2, r²SCAN-D4 2.6, CCSD(T) 2.1 (on 81). Between like-charged cases that differ only in the ion or the ligand, the 1548 changes were off by 55% of their measured mean size, and 90% of the 1221 of a power of ten or more had the right sign. Within one oxidation state, the 563 changes were off by 80% of their measured mean size, and 85% of the 362 of a power of ten or more had the right sign. The check of ωB97M-V, whose marks were 2 powers of ten, 50% and 85%, was missed. For the 50 with this case's charges, the mean error was −1.0, with a standard deviation of 2.2. For the 5 with this ion, the mean error was −1.9, with a standard deviation of 2.0. Too few have this ligand to give an error for those.", "scatter": "Independent searches of one solute's outer waters scatter by about 6 kJ/mol, which here is a standard deviation of about 1.4 in the value.", "pKa": {"ωB97M-V": 12.3, "PBE0-D3(BJ)": 10.0, "r²SCAN-D4": 9.9}, "agreement": "The 3 methods agree in sign, and span 2.4, or 20% of ωB97M-V's value. They share the structures and the model of the water, whose errors aren't in that spread."}, {"model": "with no outer waters", "equation": "[Mg(C₂O₄)(H₂O)₄] ⇌ [Mg(C₂O₄)(OH)(H₂O)₃]⁻ + H⁺", "known_error": "Against 184 pKa values of complexes and oxoacids that were measured, or follow from measured constants, ωB97M-V's values with no outer waters were 3.7 powers of ten off on average (61% of their mean size), with a mean error of −1.6. The other methods' average misses were: PBE0-D3(BJ) 3.7, r²SCAN-D4 3.6, LC-ωPBE-D3(BJ) 3.8, CCSD(T) 4.3 (on 98). Between like-charged cases that differ only in the ion or the ligand, the 1583 changes were off by 91% of their measured mean size, and 87% of the 1256 of a power of ten or more had the right sign. Within one oxidation state, the 564 changes were off by 118% of their measured mean size, and 85% of the 363 of a power of ten or more had the right sign. The check of ωB97M-V, whose marks were 2 powers of ten, 50% and 85%, was missed. For the 51 with this case's charges, the mean error was −1.4, with a standard deviation of 3.9. For the 5 with this ion, the mean error was −0.4, with a standard deviation of 2.3. Too few have this ligand to give an error for those.", "pKa": {"ωB97M-V": 13.9, "PBE0-D3(BJ)": 16.3, "r²SCAN-D4": 15.1, "LC-ωPBE-D3(BJ)": 16.6}, "agreement": "The 4 methods agree in sign, and span 2.7, or 19% of ωB97M-V's value. They share the structures and the model of the water, whose errors aren't in that spread.", "in_another_continuum": {"ωB97M-V in C-PCM": 13.9}}], "free_energy's_parts_kJ_per_mol": {"ωB97M-V energy in a vacuum": 1307.0, "ωB97M-V SMD solvation": -66.4, "the protons' cited hydration": -1112.5, "B3LYP-D4 nuclear motion, with spin and symmetry": -48.9, "total with no outer waters": 79.2, "ωB97M-V change to the model with outer waters": -8.9, "total with 12 outer waters": 70.3}, "second_search": {"about": "The species were searched again, with twice the starts and other random numbers, and their outer waters once more. The record's other values are the first search's.", "equation": "[Mg(C₂O₄)(H₂O)₄] ⇌ [Mg(C₂O₄)(OH)(H₂O)₃]⁻ + H⁺", "ωB97M-V's pKa": {"with 12 outer waters": 10.9, "with no outer waters": 14.3}, "ωB97M-V_free_energy_above_the_first_search's_form_with_no_outer_waters_kJ_per_mol": {"[Mg(C₂O₄)(H₂O)₄]": -0.7, "[Mg(C₂O₄)(OH)(H₂O)₃]⁻": 1.6}}, "species": [{"species": "[Mg(C₂O₄)(H₂O)₄]", "spin": "singlet", "coordination_number": 6, "shape": "octahedral", "opposite_each_other": ["H₂O and H₂O", "H₂O and carboxyl O of C₂O₄", "H₂O and carboxyl O of C₂O₄"], "bonds_to_the_centre": [{"donor": "carboxyl O of C₂O₄", "B3LYP-D4_lengths_Å": [2.044, 2.054], "ωB97M-V_bond_orders": [0.1, 0.1]}, {"donor": "H₂O", "B3LYP-D4_lengths_Å": [2.085, 2.091, 2.11, 2.111], "ωB97M-V_bond_orders": [0.09, 0.09, 0.09, 0.09]}], "ωB97M-V_charges_e": {"Mg": 1.65, "C₂O₄": -1.86, "H₂O, on average": 0.05}, "most_positive_proton": {"on": "O", "ωB97M-V_charge_e": 0.435, "B3LYP-D4_bond_length_Å": 0.971}, "ωB97M-V_levels_eV": {"highest filled": -9.579, "lowest empty": 0.501}, "ωB97M-V_dipole_D": 29.95, "ωB97M-V_SMD_solvation_energy_kJ_per_mol": -379.3, "B3LYP-D4_zero_point_energy_kJ_per_mol": 322.3, "symmetry_number": 2, "searched": {"relaxations by the learned potential": 440, "constitutions ranked by DFT": 45, "forms that DFT began to relax": 9}, "other_forms": [{"form": "[Mg(C₂O₄)(H₂O)₃]", "spin": "singlet", "shape": "trigonal bipyramidal", "donors": {"carboxyl O of C₂O₄": 2, "H₂O": 3}, "free_energy_above_it_with_no_outer_waters_kJ_per_mol": {"ωB97M-V": 13.1, "PBE0-D3(BJ)": 10.0, "r²SCAN-D4": 14.9, "LC-ωPBE-D3(BJ)": 9.8}}, {"form": "[Mg(C₂O₄)(H₂O)₅]", "spin": "singlet", "shape": "octahedral", "donors": {"carboxyl O of C₂O₄": 1, "H₂O": 5}, "free_energy_above_it_with_no_outer_waters_kJ_per_mol": {"ωB97M-V": 33.0, "PBE0-D3(BJ)": 29.3, "r²SCAN-D4": 26.6, "LC-ωPBE-D3(BJ)": 36.4}}], "B3LYP-D4_harmonic_wavenumbers_cm⁻¹": "11 51 57 76 85 97 111 119 129 137 148 151 163 197 218 233 243 280 282 299 302 347 386 389 403 491 496 501 509 510 526 577 777 859 896 1335 1441 1576 1580 1582 1583 1655 1656 3763 3764 3764 3768 3837 3838 3839 3843", "B3LYP-D4_atoms_Å": "Mg 0.000 0.000 0.000; O -1.251 1.293 -0.971; C -0.791 2.469 -1.151; O -1.378 3.405 -1.715; C 0.662 2.700 -0.584; O 1.180 1.681 -0.023; O 1.190 3.815 -0.714; O -0.865 0.501 1.859; O -1.300 -1.637 -0.041; O 1.483 -1.040 1.032; O 0.779 -0.700 -1.833; H -1.802 0.752 1.882; H -1.690 -1.989 0.774; H 2.403 -0.749 0.930; H 0.224 -0.616 -2.624; H 1.175 -1.585 -1.886; H -0.729 -0.068 2.633; H -1.131 -2.404 -0.609; H 1.510 -2.010 1.001", "its_clusters_with_outer_waters": [{"hydrogen_bonds_given_to_the_outer_waters": 8, "hydrogen_bonds_taken_from_them": 5, "ωB97M-V_charge_on_them_e": 0.16, "B3LYP-D4_bonds_to_the_centre_Å": {"carboxyl O of C₂O₄": [2.065, 2.097], "H₂O": [2.065, 2.076, 2.105, 2.117]}, "ωB97M-V_chemical_potential_less_that_with_no_outer_waters_kJ_per_mol": -21.2}], "the_first_cluster's_B3LYP-D4_atoms_Å": "Mg 0.000 0.000 0.000; O -1.454 1.191 -0.854; C -1.248 2.445 -0.842; O -1.872 3.294 -1.499; C -0.076 2.891 0.099; O 0.573 1.924 0.606; O 0.139 4.099 0.290; O -1.066 -0.449 1.759; O -0.927 -1.714 -0.717; O 1.746 -0.717 0.839; O 1.083 0.126 -1.814; H -2.053 -0.367 1.685; H -0.924 -2.493 -0.126; H 2.074 -0.299 1.656; H 0.516 0.278 -2.606; H 1.539 -0.726 -1.991; H -0.802 -0.034 2.620; H -0.843 -2.029 -1.646; H 1.926 -1.689 0.866; O -0.661 -3.221 1.603; H -0.833 -2.292 1.882; H -1.347 -3.762 2.022; O -0.201 0.685 4.068; H 0.694 0.947 3.743; H -0.039 0.019 4.754; O -3.825 0.019 -1.354; H -3.630 -0.846 -1.744; H -2.941 0.459 -1.264; O -0.826 5.836 -3.683; H -0.495 6.646 -4.098; H -0.836 6.036 -2.717; O -0.913 6.293 -0.952; H -0.319 6.997 -0.652; H -0.577 5.471 -0.517; O 2.096 1.342 2.748; H 2.809 1.936 3.026; H 1.648 1.779 1.982; O 1.904 -2.547 -2.215; H 2.623 -2.840 -2.794; H 1.079 -2.648 -2.742; O 1.928 -3.395 0.478; H 1.012 -3.524 0.801; H 1.852 -3.231 -0.488; O -0.593 -2.317 -3.357; H -1.199 -2.879 -3.862; H -0.680 -1.402 -3.723; O -3.759 -0.267 1.419; H -3.885 -0.229 0.440; H -4.214 -1.076 1.702; O -2.842 1.857 -3.677; H -3.473 1.242 -3.267; H -2.567 2.436 -2.925; O -0.594 0.333 -4.021; H -0.201 0.593 -4.868; H -1.414 0.887 -3.921"}, {"species": "[Mg(C₂O₄)(OH)(H₂O)₃]⁻", "spin": "singlet", "coordination_number": 6, "shape": "octahedral", "opposite_each_other": ["H₂O and H₂O", "H₂O and carboxyl O of C₂O₄", "OH and carboxyl O of C₂O₄"], "bonds_to_the_centre": [{"donor": "carboxyl O of C₂O₄", "B3LYP-D4_lengths_Å": [2.059, 2.071], "ωB97M-V_bond_orders": [0.1, 0.1]}, {"donor": "OH", "B3LYP-D4_lengths_Å": [1.987], "ωB97M-V_bond_orders": [0.13]}, {"donor": "H₂O", "B3LYP-D4_lengths_Å": [2.12, 2.125, 2.247], "ωB97M-V_bond_orders": [0.09, 0.09, 0.06]}], "ωB97M-V_charges_e": {"Mg": 1.65, "C₂O₄": -1.87, "H₂O, on average": 0.02, "OH": -0.84}, "most_positive_proton": {"on": "O", "ωB97M-V_charge_e": 0.43, "B3LYP-D4_bond_length_Å": 0.97}, "ωB97M-V_levels_eV": {"highest filled": -9.507, "lowest empty": 0.621}, "ωB97M-V_dipole_D": 21.32, "ωB97M-V_SMD_solvation_energy_kJ_per_mol": -445.7, "B3LYP-D4_zero_point_energy_kJ_per_mol": 289.5, "symmetry_number": 1, "searched": {"relaxations by the learned potential": 220, "constitutions ranked by DFT": 26, "forms that DFT began to relax": 9}, "other_forms": [{"form": "[Mg(C₂O₄)(OH)(H₂O)₂]⁻", "spin": "singlet", "shape": "trigonal bipyramidal", "donors": {"carboxyl O of C₂O₄": 2, "OH": 1, "H₂O": 2}, "free_energy_above_it_with_no_outer_waters_kJ_per_mol": {"ωB97M-V": -1.5, "PBE0-D3(BJ)": -2.0, "r²SCAN-D4": 2.9, "LC-ωPBE-D3(BJ)": -3.8}}, {"form": "[Mg(C₂O₄)(OH)(H₂O)]⁻", "spin": "singlet", "shape": "tetrahedral", "donors": {"carboxyl O of C₂O₄": 2, "OH": 1, "H₂O": 1}, "free_energy_above_it_with_no_outer_waters_kJ_per_mol": {"ωB97M-V": 10.9, "PBE0-D3(BJ)": 7.1, "r²SCAN-D4": 18.0, "LC-ωPBE-D3(BJ)": 4.8}}], "B3LYP-D4_harmonic_wavenumbers_cm⁻¹": "30 49 56 70 93 106 117 120 138 144 153 181 209 213 228 269 289 306 328 346 359 375 442 452 458 469 497 499 525 578 756 775 861 896 1339 1446 1567 1578 1579 1652 1653 3341 3761 3764 3813 3836 3838 3841", "B3LYP-D4_atoms_Å": "Mg 0.000 0.000 0.000; O 0.814 1.890 -0.230; C 0.047 2.761 -0.750; O 0.331 3.947 -0.985; C -1.392 2.232 -1.114; O -1.586 1.001 -0.851; O -2.218 3.013 -1.613; O -0.704 0.443 1.950; O 1.676 -0.923 0.535; O 0.941 -0.601 -1.950; O -1.194 -1.757 -0.054; H 1.626 -1.742 1.045; H -0.566 -0.221 2.645; H -2.029 -1.715 -0.547; H 1.537 -1.024 -1.280; H -0.768 -2.580 -0.341; H 0.524 -1.333 -2.430; H -1.629 0.722 2.042", "forms_compared_with_outer_waters": {"about": "Each is from its own search, and as DFT left it. Their free energies are by ωB97M-V and the learned potential's vibrations, and are unsure by about 10 kJ/mol. ", "forms": [{"form": "[Mg(C₂O₄)(OH)(H₂O)₃]⁻", "spin": "singlet", "shape": "octahedral", "donors": {"carboxyl O of C₂O₄": 2, "H₂O": 3, "OH": 1}, "free_energy_kJ_per_mol": 0}, {"form": "[Mg(C₂O₄)(OH)(H₂O)₂]⁻", "spin": "singlet", "shape": "trigonal bipyramidal", "donors": {"carboxyl O of C₂O₄": 2, "OH": 1, "H₂O": 2}, "free_energy_kJ_per_mol": 30}]}, "its_clusters_with_outer_waters": [{"hydrogen_bonds_given_to_the_outer_waters": 6, "hydrogen_bonds_taken_from_them": 8, "ωB97M-V_charge_on_them_e": -0.3, "B3LYP-D4_bonds_to_the_centre_Å": {"carboxyl O of C₂O₄": [2.095, 2.099], "OH": [2.023], "H₂O": [2.13, 2.139, 2.143]}, "ωB97M-V_chemical_potential_less_that_with_no_outer_waters_kJ_per_mol": -37.2}], "the_first_cluster's_B3LYP-D4_atoms_Å": "Mg 0.000 0.000 0.000; O 1.299 1.643 0.025; C 0.768 2.794 -0.051; O 1.376 3.879 -0.031; C -0.793 2.786 -0.184; O -1.313 1.629 -0.165; O -1.399 3.866 -0.295; O -0.128 0.170 2.129; O 1.320 -1.527 0.131; O 0.071 -0.051 -2.128; O -1.702 -1.302 0.001; H 0.971 -2.201 0.733; H 0.753 0.148 2.587; H -2.525 -0.836 -0.269; H 0.514 -0.869 -2.436; H -1.608 -2.068 -0.625; H -0.804 -0.036 -2.591; H -0.661 -0.562 2.517; O -5.760 2.032 -0.291; H -5.186 2.831 -0.162; H -6.133 1.846 0.584; O -2.394 -0.023 -3.335; H -2.959 0.133 -2.537; H -2.614 -0.920 -3.626; O 1.212 -2.577 -2.204; H 2.019 -3.031 -2.486; H 1.365 -2.231 -1.251; O -3.592 0.476 -0.941; H -2.877 1.090 -0.641; H -4.439 0.928 -0.711; O -4.091 4.173 -0.001; H -3.123 4.005 -0.137; H -4.307 4.901 -0.603; O -1.853 -1.915 2.682; H -1.898 -1.859 1.698; H -1.417 -2.760 2.868; O 3.597 -1.047 1.241; H 2.719 -1.278 0.765; H 4.096 -1.873 1.321; O -1.364 -3.320 -1.775; H -1.424 -4.205 -1.386; H -0.407 -3.198 -2.000; O 0.522 6.497 -0.114; H 0.755 5.539 -0.091; H 1.372 6.956 -0.047; O 2.318 0.178 3.301; H 2.873 -0.314 2.642; H 2.350 -0.355 4.109; O -1.190 2.598 3.000; H -1.059 2.581 3.959; H -0.828 1.737 2.688; O 4.065 1.406 0.005; H 3.098 1.592 -0.017; H 4.094 0.515 0.414"}], "run_times": ["a search by a learned potential (OrbMol-v2, with a cheap continuum), with single points by B3LYP-D4 in C-PCM water in PySCF (22 atoms): 293 s on 16 vCPUs (AMD EPYC).", "relaxation of the likeliest forms by B3LYP-D4 in C-PCM water, in PySCF, 5 runs (19 to 22 atoms): 156 to 1,241 s each on 8 vCPUs (AMD EPYC, Intel Xeon).", "a search by a learned potential (OrbMol-v2, with a cheap continuum), with single points and forces by B3LYP-D4 in C-PCM water in PySCF, 4 runs (21 to 22 atoms): 351 to 600 s each on 16 vCPUs (AMD EPYC, Intel Xeon).", "a search by a learned potential (OrbMol-v2, with a cheap continuum), with single points by B3LYP-D4 in C-PCM water in PySCF (3 atoms): 18 s on 8 vCPUs (AMD EPYC).", "relaxation of the likeliest forms by B3LYP-D4 in C-PCM water, in PySCF (3 atoms): 17 s on 4 vCPUs (AMD EPYC).", "vibrations by B3LYP-D4 in C-PCM water, in PySCF, 3 runs (3 to 12 atoms): 5 to 289 s each on 4 vCPUs (AMD EPYC).", "def2-TZVPD single points in PySCF, in four functionals in SMD water, and in ωB97M-V also in C-PCM and a vacuum, 17 runs (3 to 22 atoms): 11 to 663 s each on 4 vCPUs (AMD EPYC).", "vibrations by B3LYP-D4 in C-PCM water, in PySCF, 10 runs (15 to 22 atoms): 138 to 486 s each on 16 vCPUs (AMD EPYC, Intel Xeon).", "a search of outer waters by a learned potential (OrbMol-v2, with a cheap continuum), 6 runs (51 to 55 atoms): 575 to 1,429 s each on 32 vCPUs (AMD EPYC, Intel Xeon).", "relaxation with outer waters by B3LYP-D4 in C-PCM water, in PySCF, 6 runs (51 to 55 atoms): 713 to 1,082 s each on 16 vCPUs (AMD EPYC, Intel Xeon).", "vibrations with outer waters by B3LYP-D4 in C-PCM water, in PySCF, 8 runs (54 to 55 atoms): 1,962 to 4,481 s each on 32 vCPUs (AMD EPYC, Intel Xeon).", "def2-TZVPD single points in PySCF, in three functionals in SMD water, 4 runs (54 to 55 atoms): 653 to 917 s each on 32 vCPUs (AMD EPYC, Intel Xeon).", "def2-TZVPD single points in PySCF, in three functionals in SMD water, 2 runs (51 atoms): 971 to 1,063 s each on 16 vCPUs (AMD EPYC)."]}